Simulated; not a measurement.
{"formula": "Hf3Ni4Bi4", "space_group": "I-42m", "property": "point defect", "of": {"defect": "Ni vacancy"}, "method": {"name": "HSE06 supercell at one k-point, with the atoms held where r²SCAN left them after a search in PBEsol, and corrected for its size", "program": "VASP 6.6.1, with our DFT code for the band gap and the permittivities, and pydefect 0.10.1 for the correction"}, "notes": ["Charges from +2 to −2 were calculated, in a supercell of 55 atoms whose images lie 11.5 Å apart. There, at one mean-value k-point, away from Γ, VASP relaxed ten defect structures with PBEsol, and then, with r²SCAN, the best at each charge that the defect held. A relaxation stops, often at its first step in the second functional, once it is predicted to gain under 4 meV more in the first or 8 meV in the second, and that gain is counted. One that runs out of steps may have up to 50 meV left. The size correction (after Kumagai and Oba) uses a static permittivity of 24 to 25 by axis.", "VASP then ran HSE06 on one of the defect's structures and on the perfect cell, with the atoms held. Those are the states that were stable in r²SCAN or might become so, and the hybrid hasn't tested any other charge. The valence-band top is the perfect cell's highest level, moved by r²SCAN's step from its k-point to the true top, and the gap of 0.6 eV is HSE06's by our DFT code. These values leave out spin–orbit coupling, which hardly changes the ground state's gap.", "The remaining notes are on the crystal's structure and ground state.", "Without spin–orbit coupling, the gap in r²SCAN of a compound of Pb, Bi or Po can be far wider than the real one, as it is in PbTe and Bi₂Te₃."], "structure": {"cell": {"a": 6.18, "c": 12.161}, "sites": [["Hf", "2a", 0, 0, 0], ["Hf", "4d", 0, 0.5, 0.25], ["Ni", "8i", 0.2339, 0.2339, 0.1305], ["Bi", "4c", 0, 0.5, 0], ["Bi", "4e", 0, 0, 0.2686]], "relaxed_in": "r²SCAN", "starting_structure": "a calculated one from the Open Quantum Materials Database"}, "values": {"host_band_gap_eV": 0.56, "stable_charges": [0], "transition_levels": []}, "ground_state": {"method": "r²SCAN", "program": "our DFT code", "energy_above_hull_meV_per_atom": 0, "magnetic_order": "none"}, "notes_on_the_results": {"notes": ["The defect is neutral at every Fermi level, with no level found in the gap. No positive state was found to be stable in the gap. No negative state was found to be stable in the gap.", "Counting from the valence-band top, the study from r²SCAN's energies, in the same gap, has no level in the gap.", "At a charge of 0, its 3 nearest Hf (at first 2.59 to 2.63 Å away) move about 0.05 Å inwards, and its 4 nearest Bi (at first 2.63 to 2.70 Å away) move about 0.05 Å inwards."], "on_the_method": {"known_error": "This sort of defect wasn't checked systematically, but donors' levels deeper than 0.1 eV were 0.3 eV from measured ones on average, and anion vacancies' 0.5 eV."}}, "run_times": {"this_property": ["Our DFT code, r²SCAN single point (11 atoms, 36 k-points): 15 s on 4 vCPUs (Intel Xeon).", "Our DFT code, HSE06 single point with band energies (11 atoms, 75 k-points, bands at 8 k-points): 2.6 min on 16 vCPUs (AMD EPYC).", "Our DFT code, r²SCAN single point with band energies (11 atoms, 75 k-points, bands at 4 k-points): 20 s on 4 vCPUs (Intel Xeon).", "Our DFT code, r²SCAN DFPT Γ-point phonons, permittivity and Born charges with their ground state (11 atoms, 5×5×5 k-mesh, 7×7×7 k-mesh for the density and further k-points of its own for the field's response): 3.6 min on 16 vCPUs (Intel Xeon).", "pydefect, finite-size charge corrections, 8 runs: 1 to 3 s each on 4 vCPUs, summing to 18 s.", "Its runs, timed or not, include those on the perfect crystal, and the semilocal search for the defect's structures."]}}